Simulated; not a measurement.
{"formula": "Mg2Cd2TeSe3", "space_group": "C2", "property": "surface energy and band edges", "of": {"face": "(1 1 -1)", "terminations": ["CdSe, with Se at 0.10 Å beneath it as cut", "MgCdTeSe, with Mg at 2.04 Å beneath it as cut"]}, "method": {"name": "r²SCAN+rVV10 on a slab", "program": "dft"}, "notes": ["The cut breaks 3.8 Cd–Se (2.65 to 2.67 Å), 1.9 Mg–Se (2.57 Å) and 1.9 Mg–Te (2.76 Å) bonds per nm², for the two new faces together.", "The slab's two sides differ, so its energy and stress are their means, and any pair of numbers is in the order of the terminations.", "The slab is bare and stoichiometric. A learned potential (PET-OMat) chose its cut.", "The values leave out spin–orbit coupling.", "The remaining notes are on the crystal's structure and ground state.", "The gap in r²SCAN+rVV10 is typically 20 to 30% too narrow, by our tests.", "With spin–orbit coupling a gap in r²SCAN+rVV10 is usually too narrow, so it needn't be nearer the real one than the gap without."], "caution": "Some of these results are doubtful; see the notes after them.", "values": {"mean_surface_energy_J_per_m2": null, "ionisation_energy_eV": null, "electron_affinity_eV": null}, "structure": {"cell": {"a": 13.672, "b": 6.128, "c": 6.129, "beta": 116.44}, "sites": [["Mg", "4c", 0.132, 0, 0.3975], ["Cd", "4c", 0.128, 0.4753, 0.8691], ["Te", "2a", 0, 0.7496, 0], ["Se", "2b", 0, 0.2245, 0.5], ["Se", "4c", 0.25, 0.2359, 0.2595]], "relaxed_in": "r²SCAN+rVV10", "starting_structure": "a calculated one from the Open Quantum Materials Database", "slab": {"atoms": 40, "thickness_A": 21.7, "surface_cell": {"a": 7.49, "b": 7.51, "gamma": 109.4}}}, "ground_state": {"method": "r²SCAN+rVV10", "program": "dft", "energy_above_hull_meV_per_atom": 49, "magnetic_order": "none"}, "notes_on_the_results": {"notes": ["As cut, the slab has an electric field inside, from a polar cut or from charge that passes between its sides, and it wasn't relaxed. Another termination of this face needn't have one. Such a field tilts a slab's levels, and makes its energy depend on its thickness. So its figures are unreliable, and none is given as a value."], "on_the_method": {"known_error": "None applies, since it gives no value."}}, "run_times": {"this_property": ["The learned potential PET-OMat, first guess at the structure, which DFT may not use (8 atoms): 14 s on 4 vCPUs (Intel Xeon).", "The learned potential PET-OMat, screening and relaxations of candidate slabs, 4 runs (at most 128 atoms): from 41 s (1 face) to 3.5 min (15 faces) on 16 vCPUs, summing to 7.2 min.", "r²SCAN+rVV10 relaxation in a fixed cell, 10 runs (cell with vacuum): from 27 s (40 atoms, 3 k-points, 4 steps) to 2.8 min (64 atoms, 6 k-points, 7 steps) on 16 vCPUs, summing to 11 min.", "r²SCAN+rVV10 single point, 23 runs: from 13 s (16 atoms, 30 k-points) to 4.2 min (64 atoms, 40 k-points, cell with vacuum) on 16 vCPUs, summing to 29 min.", "r²SCAN+rVV10 single point, 5 runs: from 11 s (8 atoms, 54 k-points) to 56 s (40 atoms, 2 k-points, cell with vacuum) on 4 vCPUs, summing to 2.6 min.", "r²SCAN+rVV10 single point with band energies, 5 runs (64 atoms, cell with vacuum): from 2.1 min (8 k-points, bands at 14 k-points) to 7.4 min (6 k-points, bands at 17 k-points) on 16 vCPUs, summing to 22 min.", "r²SCAN+rVV10 single point with band energies, 2 runs (8 atoms, bands at 1 k-point): 15 s (32 k-points) and 19 s (48 k-points) on 4 vCPUs (Intel Xeon).", "HSE06 single point (8 atoms, 48 k-points): 17 s on 16 vCPUs (Intel Xeon).", "HSE06 single point, 5 runs (cell with vacuum): from 87 s (40 atoms, 2 k-points) to 16 min (48 atoms, 6 k-points) on 16 vCPUs, summing to 27 min.", "Together these used 26 vCPU-hours.", "These runs were for 7 cuts of its faces together."]}}